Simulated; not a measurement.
{"formula": "C15H15NO8", "space_group": "P-1", "property": "doping limits", "method": {"name": "r²SCAN+rVV10 supercells of the charged native defects, at one k-point, corrected for their size, and set against HSE06's band edges", "program": "VASP 6.6.1, with our DFT code for the band edges and the permittivity, and pydefect 0.10.1 for the correction", "known_error": "Where two crystals' limits differed by 0.75 eV or more, the one with the lower value had reached the higher measured carrier density in 26 of 26 p-type pairs, mostly against three oxides, and 36 of 47 n-type ones, and in wide gaps the limits can be too hopeful by 0.7 eV or more."}, "notes": ["A limit is the Fermi level at which the first of these native defects costs nothing, and says nothing of whether a dopant dissolves or is shallow.", "The remaining notes are on the crystal's structure and ground state.", "In a crystal of molecules, the gap in r²SCAN+rVV10 was typically 35 to 45% narrower than by G₀W₀ in our tests."], "caution": "Some of these results are doubtful; see the notes after them.", "values": {"host_band_gap_eV": 3.27, "p_type_limit_above_valence_band_eV": 1.31, "n_type_limit_below_conduction_band_eV": 3.2, "growth_for_these_limits": "the one that needs the least gas"}, "structure": {"cell": {"a": 7.743, "b": 7.926, "c": 13.184, "alpha": 75.27, "beta": 75.21, "gamma": 70.94}, "sites": [["C", "2i", 0.0392, 0.0692, 0.2931], ["C", "2i", 0.0874, 0.9782, 0.1975], ["C", "2i", 0.1071, 0.752, 0.888], ["C", "2i", 0.1365, 0.6329, 0.9923], ["C", "2i", 0.144, 0.5341, 0.656], ["C", "2i", 0.1679, 0.8227, 0.6895], ["C", "2i", 0.171, 0.4119, 0.5912], ["C", "2i", 0.2009, 0.6928, 0.6156], ["C", "2i", 0.2184, 0.7198, 0.7949], ["C", "2i", 0.2546, 0.4504, 0.4848], ["C", "2i", 0.2828, 0.7288, 0.5079], ["C", "2i", 0.2948, 0.8836, 0.1625], ["C", "2i", 0.31, 0.6078, 0.4416], ["C", "2i", 0.3314, 0.3818, 0.0843], ["C", "2i", 0.3964, 0.1269, 0.8454], ["H", "2i", 0.0203, 0.7892, 0.1594], ["H", "2i", 0.0704, 0.9664, 0.3637], ["H", "2i", 0.0786, 0.5055, 0.7394], ["H", "2i", 0.1262, 0.1598, 0.2794], ["H", "2i", 0.1284, 0.2889, 0.6227], ["H", "2i", 0.2239, 0.3116, 0.1141], ["H", "2i", 0.253, 0.9169, 0.6521], ["H", "2i", 0.3259, 0.8522, 0.4758], ["H", "2i", 0.3444, 0.6086, 0.7965], ["H", "2i", 0.3328, 0.4572, 0.1422], ["H", "2i", 0.3252, 0.0688, 0.8082], ["H", "2i", 0.3762, 0.6321, 0.3585], ["H", "2i", 0.356, 0.2746, 0.8244], ["H", "2i", 0.3665, 0.0867, 0.9321], ["H", "2i", 0.4665, 0.2875, 0.0635], ["O", "2i", 0.0198, 0.649, 0.0742], ["O", "2i", 0.0164, 0.1422, 0.7825], ["O", "2i", 0.0535, 0.111, 0.101], ["O", "2i", 0.2399, 0.1785, 0.4592], ["O", "2i", 0.2967, 0.5052, 0.9857], ["O", "2i", 0.3447, 0.7684, 0.108], ["O", "2i", 0.3636, 0.3502, 0.3243], ["O", "2i", 0.4069, 0.9457, 0.1948], ["N", "2i", 0.288, 0.3178, 0.4182]], "relaxed_in": "r²SCAN+rVV10", "starting_structure": "a measured one from the Crystallography Open Database"}, "ground_state": {"method": "r²SCAN+rVV10", "program": "our DFT code", "energy_above_hull_meV_per_atom": 325, "magnetic_order": "none"}, "notes_on_the_results": {"notes": ["Its two limits cross in one growth, so at every Fermi level some native defect's formation energy is below zero, and by these energies the crystal would disorder or decompose in that growth.", "The limits are from vacancies of C, H, O and N; interstitial C, H, O and N; the antisites C on H, C on O, C on N, H on C, H on O, H on N, O on C, O on H, O on N, N on C, N on H and N on O. Of the sites of C, H and O, only three each were calculated. Net charges are in brackets, with any spin. The elements' usual charges are no guide here, so each is taken with its electrons paired at growing charges of both signs, up to one that is too great for it, and beyond 4 only as far as its ions' full charges lead. Unpaired electrons are tried where one of those states has a level for them. A listed state needn't be the defect's stable one anywhere in the gap, and at a high charge may include carriers that the host traps beside it. A defect that rebuilds its bonds in a way that wasn't calculated may cost less, which would make a limit too hopeful. The supercell has 156 atoms, and its images lie 9.1 Å apart. There, at one mean-value k-point, away from Γ, VASP relaxed 405 defect structures with PBEsol, and then, with r²SCAN+rVV10, each defect's best at each charge that it held. A relaxation stops, often at its first step in the second functional, once it is predicted to gain under 4 meV more in the first or 8 meV in the second, and that gain is counted. One that runs out of steps may have up to 50 meV left. The size correction (after Kumagai and Oba) uses a static permittivity of 2.9 to 3.7 by axis.", "Aligned by the mean electrostatic potential, HSE06's valence-band top lies 0.51 eV below r²SCAN+rVV10's, and its conduction-band bottom 0.45 eV above r²SCAN+rVV10's, whose gap is 2.30 eV with the supercell's settings. The chemical potentials are bounded by the crystal's competing phases, calculated in our DFT code with r²SCAN+rVV10 at 0 K, and by H₂, N₂ and O₂ at 1000 K and 1 bar, with free energies from CODATA and the NIST-JANAF tables. Any lower form of its own formula is ignored. These energies put the crystal 325 meV per atom above its competing phases of other formulas, so it is taken as level with them, which narrows the chemical potentials' range or fixes them. No growth is in equilibrium with so unstable a crystal. Its own atoms' chemical potentials are on average 0.33 eV higher than those that are used, and one element's may be many times that, which could shift a limit either way.", "p-type limit: 1.31 eV, counted from the valence-band top into the gap. With the Fermi level there, H on O (+) costs nothing. This is with chemical potentials, counted from the elements at 0 K, of 0.00 eV for C, −0.56 eV for H, −2.08 eV for O and −0.61 eV for N, in equilibrium with elemental C, solid H₂O from the Materials Project, solid NH₄HCO₃ from the Materials Project and solid CO₂ from the Materials Project. By these energies the crystal can't form from H₂, N₂ and O₂ at 1000 K and 1 bar (−0.71 eV for H, −1.03 eV for N and −1.10 eV for O), so the growth that needs the least of those gases is taken, whether or not it is the best. For p-type doping it is usually the worst.", "In that growth, with the Fermi level at the valence-band top, the formation energies, in the order in which the donors would pin it, are −1.31 eV for H on O (+), −0.60 eV for N on C (+), −0.44 eV for interstitial H (+), 0.00 eV for H on N (+, spin 1/2), 0.69 eV for the N vacancy (+), 1.42 eV for C on O (2+), 1.11 eV for H on C (+), 2.52 eV for O on C (2+), 1.38 eV for O on C (+, spin 1/2), 1.43 eV for N on O (+), 1.46 eV for O on H (+), 3.43 eV for N on H (2+), 2.09 eV for interstitial N (+), 4.86 eV for interstitial C (2+), 2.53 eV for the H vacancy (+), 2.98 eV for N on H (+, spin 1/2), 3.40 eV for C on H (+), 4.41 eV for interstitial C (+, spin 1/2) and 5.08 eV for O on N (+). Where a defect costs more at a greater charge, by these energies it never takes that charge with the Fermi level in the gap. For a lower form of the H vacancy (+), the O vacancy (+), interstitial O (2+), a lower form of C on H (+), C on H (3+), a lower form of H on C (+), a lower form of O on H (+), a lower form of N on H (2+) and a lower form of N on O (+) there is only a rough estimate from PBEsol, by which each would pin the Fermi level later. H on O (+) has 1 N at 1.04 Å, where O had 1 N at 1.23 Å, and lies 0.4 Å off the site.", "n-type limit: 3.20 eV, counted from the conduction-band bottom into the gap. With the Fermi level there, C on N (−) costs nothing. This is in the same growth.", "In that growth, with the Fermi level at the conduction-band bottom, the formation energies, in the order in which the acceptors would pin it, are −3.20 eV for C on N (−), 0.28 eV for the N vacancy (−), 0.46 eV for O on H (−), 0.78 eV for H on C (−), 1.00 eV for interstitial C (−, spin 1/2), 1.06 eV for interstitial N (−), 1.11 eV for N on O (−), 2.53 eV for the C vacancy (2−), 3.09 eV for interstitial O (2−), 1.63 eV for the C vacancy (−, spin 1/2), 1.65 eV for interstitial H (−), 1.82 eV for N on C (−), 4.49 eV for N on H (2−), 2.28 eV for the H vacancy (−), 2.85 eV for N on H (−, spin 1/2), 4.20 eV for O on N (−) and 4.80 eV for C on H (−, spin 1). Where a defect costs more at a greater charge, by these energies it never takes that charge with the Fermi level in the gap. For interstitial C (2−), a lower form of interstitial H (−), interstitial O (−), a lower form of C on H (−, spin 1), H on O (−), H on N (2−), a lower form of N on C (−) and a lower form of N on H (2−) there is only a rough estimate from PBEsol, by which each would pin the Fermi level later. C on N (−) has 2 O at 1.27 Å and 1 C at 1.52 Å, where N had 2 O at 1.23 Å and 1 C at 1.46 Å.", "HSE06 often falls short in a gap this wide. DD-RSH-CAM, a hybrid whose exact exchange follows the crystal's screening in r²SCAN, puts the band edges 5.4 eV apart, by our DFT code and without spin–orbit coupling. In oxides that is often 0.5 eV or more too wide. With its edges in place of HSE06's, the same defects would give a p-type limit of 2.49 eV and an n-type limit of 4.10 eV. In our tests on four oxides and nitrides, published n-type limits lay within about 0.2 eV of DD-RSH-CAM's, and three p-type ones between the two hybrids'.", "The C vacancy (2+), the C vacancy (+), the H vacancy (3+), the H vacancy (2+), the O vacancy (2+), the N vacancy (3+), the N vacancy (2+), interstitial C (4+), interstitial C (3+), interstitial H (3+), interstitial H (2+), interstitial O (4+), interstitial O (3+), interstitial N (3+), interstitial N (2+), C on H (2+), C on O (4+), C on O (+), C on O (3+), C on N (+), H on C (3+), H on C (2+), H on O (3+), H on O (2+), H on N (2+), O on C (4+), O on C (3+), O on H (3+), O on H (2+), O on N (3+), O on N (2+), N on C (3+), N on C (2+), N on H (4+), N on H (3+), N on O (3+) and N on O (2+) are left out, since each doesn't hold that charge here, and takes electrons from the valence band or from distant atoms. The C vacancy (4−), the C vacancy (3−), the H vacancy (3−), the H vacancy (2−), the O vacancy (2−), the O vacancy (−), the N vacancy (3−), the N vacancy (2−), interstitial C (4−), interstitial C (3−), interstitial H (3−), interstitial H (2−), interstitial O (4−), interstitial O (3−), interstitial N (3−), interstitial N (2−), C on H (3−), C on H (2−), C on O (2−), C on O (−), C on N (3−), C on N (2−), H on C (3−), H on C (2−), H on O (3−), H on O (2−), H on N (4−), H on N (3−), O on C (2−), O on C (−), O on H (3−), O on H (2−), O on N (3−), O on N (2−), N on C (3−), N on C (2−), N on H (4−), N on H (3−), N on O (3−) and N on O (2−) are left out, since each doesn't hold that charge here, and gives electrons to the conduction band or to distant atoms. Whether a defect holds a charge was tested only in PBEsol or r²SCAN, so a state that is left out might be held with the Fermi level between r²SCAN's band edge and HSE06's. One of the runs for N on H (2−) gave no usable energy, so a cheaper form may have been missed. A hole or an electron in a wide orbital that is made of a band's own states is taken to move with that band's edge from r²SCAN to HSE06. The formation energies above include that change, which is 0.51 eV for H on N (+, spin 1/2) and 1.03 eV for O on C (2+)."]}, "run_times": {"this_property": ["Our DFT code, r²SCAN single point, 2 runs (78 atoms): 13 s (18 k-points) and 26 s (75 k-points) on 16 vCPUs.", "Our DFT code, r²SCAN single point with band energies, 3 runs (78 atoms): from 31 s (18 k-points, bands at 60 k-points) to 48 s (18 k-points, bands at 96 k-points) on 16 vCPUs (Intel Xeon), summing to 2.0 min.", "Our DFT code, HSE06 single point with band energies (78 atoms, 12 k-points, bands at 3 k-points): 6.3 min on 32 vCPUs (Intel Xeon).", "Our DFT code, r²SCAN DFPT Γ-point phonons, permittivity and Born charges with their ground state (78 atoms, 24 k-points, further k-points of its own for the field's response): 11 min on 16 vCPUs (Intel Xeon).", "pydefect, finite-size charge corrections, 442 runs: 2 to 5 s each on 4 vCPUs, summing to 18 min.", "Our DFT code, r²SCAN DFPT permittivity and Born charges with their ground state (78 atoms, 24 k-points, further k-points of its own for the field's response): 77 s on 16 vCPUs (Intel Xeon).", "Our DFT code, RPA@r²SCAN dielectric matrix at one q-point with its ground state (78 atoms, 1 k-point, 3,030 empty bands, 100 eV screening cutoff): 2.1 min on 16 vCPUs (Intel Xeon).", "Our DFT code, DD-RSH-CAM single point (78 atoms, 12 k-points): 3.0 min on 32 vCPUs (Intel Xeon).", "Our DFT code, DD-RSH-CAM's screened stand-in single point with band energies (78 atoms, 12 k-points, bands at 3 k-points): 5.2 min on 32 vCPUs (Intel Xeon).", "Its runs, timed or not, include those on the perfect crystal, and any on an element, but not those behind its hull of competing phases."]}}